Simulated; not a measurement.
{"formula": "CrB2", "space_group": "P6/mmm", "property": "relaxed structure and ground state", "method": {"name": "B3LYP", "program": "dft", "in_general": "The crystal is relaxed with density functional theory in a plane-wave PAW code, using B3LYP, a hybrid functional that was fitted to molecules, with a fifth of exact exchange, with spin. DFT starts from a learned potential's guess (PET-MAD or PET-OMat) where that lies near the starting structure, and from the starting structure too where the guess goes far. A few collinear magnetic orders are tried wherever a moment survives, and the relaxation keeps the starting symmetry unless such an order lowers it. All this is at 0 K, for perfectly ordered crystals, without zero-point energy, spin–orbit coupling, a Hubbard U or long-range dispersion forces. Here r²SCAN relaxes each crystal first and searches its magnetic orders. B3LYP then relaxes it again on a coarser k-mesh, and its energy is corrected to the usual mesh by the change that r²SCAN shows between the two. In HSE06, where we tested it, that leaves an error of about 2 meV per atom in an insulator, and up to 20 in a metal. Where both functionals give a crystal no moments and a gap of over 0.15 eV, and r²SCAN shows that the coarser mesh displaces its structure, that is corrected in the same way.", "caveats": ["In a magnetic alloy or element, B3LYP has several states of the d orbitals, and one of lower symmetry may lie below this one. In our tests in HSE06 one did in four of eight such metals, by 0.04 to 0.21 eV per atom. Opposed spins can themselves lower the symmetry and reach such a state, so the difference between the two orders may be off by as much."]}, "notes": ["In a magnetic alloy or element, B3LYP has several states of the d orbitals, and one of lower symmetry may lie below this one. In our tests in HSE06 one did in four of eight such metals, by 0.04 to 0.21 eV per atom. Opposed spins can themselves lower the symmetry and reach such a state, so the difference between the two orders may be off by as much.", "B3LYP began from r²SCAN's result, and ran on a coarser k-mesh. Its energy is corrected to the usual mesh by the change that r²SCAN shows between the two, which in a metal leaves it uncertain by 5 to 20 meV per atom."], "structure": {"cell": {"a": 2.989, "c": 3.146}, "sites": [["Cr", "1a", 0, 0, 0], ["B", "2d", "1/3", "2/3", 0.5]], "relaxed_in": "B3LYP", "starting_structure": "a measured one from the Crystallography Open Database", "before_relaxation": {"space_group": "P6/mmm", "cell": {"a": 2.97, "c": 3.07}, "sites": [["Cr", "1a", 0, 0, 0], ["B", "2d", "1/3", "2/3", 0.5]]}}, "values": {"volume_Å3_per_atom": 8.12, "density_g_per_cm3": 5.02, "formation_energy_eV_per_atom": -0.206, "band_gap_eV": 0.0, "magnetic_order": "ferromagnetic", "net_spin_moment_μB_per_formula_unit": 2.3, "largest_atomic_spin_moment_μB": 2.32}, "measured": ["Measured at an unlisted temperature: a = 2.970 Å and c = 3.070 Å (Post et al., Acta Metallurgica, 1954; COD 1510641). The relaxed volume is 3.8% larger."], "notes_on_the_results": {"notes": ["Relaxed CrB₂: space group P6/mmm, 3 atoms in the primitive cell, 8.12 Å³ per atom, 5.02 g/cm³", "Neighbours: Cr has 12 B at 2.34 Å and 6 Cr at 2.99 Å. B has 3 B at 1.73 Å and 6 Cr at 2.34 Å.", "Formation energy: −0.206 eV per atom, from antiferromagnetic bcc Cr (space group Im-3m) and α-rhombohedral B (space group R-3m).", "Magnetism: ferromagnetic, with a net moment of 2.30 μB per formula unit (μ₀M = 1.100 T). The moments within atomic spheres, whose radii are about 0.4 of each atom's shortest bond and so grow with it, are Cr 2.32, B −0.06 μB. r²SCAN searched the magnetic orders from 13 collinear starts, and its best with opposed spins was then relaxed in B3LYP too. In B3LYP that lies 7.2 meV per Cr above parallel spins, give or take 60 on these k-meshes, which is too little to rank them. In r²SCAN itself, the best order with opposed spins lies 28 meV per Cr below parallel spins.", "r²SCAN had relaxed the crystal to 7.82 Å³ per atom.", "Band gap (B3LYP): none, so it is a metal."]}, "run_times": {"this_calculation": ["r²SCAN single point, 23 runs: from 2 s (3 atoms, 8×8×8 k-mesh, spin-polarised) to 90 s (6 atoms, 1,820 k-points, spin-polarised) on 4 vCPUs, summing to 6.5 min.", "r²SCAN relaxation, 2 runs (spin-polarised): 26 s (3 atoms, 1,911 k-points, 8 steps) and 82 s (6 atoms, 882 k-points, 5 steps) on 4 vCPUs (Intel Xeon).", "r²SCAN relaxation, 3 runs (spin-polarised): from 18 s (6 atoms, 800 k-points, 5 steps) to 27 s (3 atoms, 22×22×22 k-mesh, 5 steps) on 16 vCPUs, summing to 67 s.", "B3LYP single point, 6 runs (spin-polarised): from 43 s (3 atoms, 1,080 k-points) to 6.2 min (6 atoms, 540 k-points) on 16 vCPUs (AMD EPYC), summing to 14 min.", "B3LYP relaxation, 2 runs (spin-polarised): 3.0 min (3 atoms, 1,080 k-points, 5 steps) and 18 min (6 atoms, 540 k-points, 6 steps) on 16 vCPUs (AMD EPYC).", "Together these used 10 vCPU-hours."]}}